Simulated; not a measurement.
{"what": "The passage of one F atom through monolayer 1H-WSe₂ with two Se vacancies, one in each face and as close as they can be.", "series": ["Non-metal atoms through monolayer 1H-WSe₂ with two Se vacancies, one in each face and as close as they can be (the atom changes)", "F atoms through openings in monolayer 1H-WSe₂ (the opening changes)", "F atoms through sheets with two chalcogen vacancies, one in each face and as close as they can be (the sheet changes)"], "method": "Plane-wave PAW DFT in VASP 6.6.1, with Gaussian smearing of 0.01 eV, and a correction of the energy for the cell's dipole. Structures, and every value that names no other method, are from r²SCAN+rVV10 on Γ alone, at its own lattice constant. Structures, paths and vibrations are on quicker settings (450 eV, coarser grids and softer datasets), and the values under energies are single points at 500 eV. At each minimum and top the next lower total moment was tried too. So was the next higher, if the free guest and the empty sheet have that much, if moments were opposed, or if the gap for turning a spin was under 1.2 eV. Where a low-lying state had two or more unpaired electrons on separate atoms, one start with those opposed was tried as well. The values of HSE06+D3(BJ), rev-vdW-DF2, RPBE+D3(0) are single points at those structures, from r²SCAN+rVV10's lowest spin state and any of another total within 0.4 eV, and not their own minima or saddles. D3 is added by the library dftd3, with no three-body term. Each value under energies includes the change that r²SCAN+rVV10 gave on a shifted 2×2 k-mesh. The periodic cell is neutral, with one guest, and the sheet free-standing, with no substrate or field. Spin is collinear, with no spin–orbit coupling. Energies are static, with no zero-point or thermal terms, except where they say so.", "search": "The learned potential PET-MAD-S 1.6 proposed the structures: it dropped the atom on up to ten spots of each face (or of one, where they're alike) and put it at 16 random places in the sheet, all within 2.5 Å of the defect's middle, and relaxed 5 ways through, of which 1 had its minima relaxed in DFT. The minima and tops given here were then relaxed in r²SCAN+rVV10, with every atom free and the cell fixed, by our own optimiser. A hop's images were roughly relaxed across it, each with a spring to its proposed place, and its saddle was then converged with no spring. A saddle's order was tested only in the guest's own vibrations. The atom was also dropped into the widest channel in r²SCAN+rVV10 itself, and straight over the potential's best landing if that lay within the sheet and no other drop had reached it. The path is the lowest over all those hops, which may be joined through copies by symmetry. Hops that looked far lower than the highest weren't climbed. No path was tried on which the atom stays behind in place of one of the sheet's, or carries one away, so a lower route may exist.", "lab_check": "This kind missed its only measured barrier: r²SCAN+rVV10 gives 4.2 eV for H through flat graphene, four times the 1.0 eV that one lab infers for it (Sun et al., arXiv:1912.09220), perhaps of another process. H's binding to graphene is within 3% of a value inferred from its lifetime on graphite, and Si's bond in graphene's vacancy within 4% of its imaged length. Six of seven observed sites or moments are right. The exception is H on h-BN, which is seen on B in a thin film, and here rests unbonded. Nothing is checked for the chalcogenides, or for a barrier at a defect.", "known_errors": "The search can miss a lower path or minimum. Two random cases that were searched again, harder and from another seed, gave the same within 1 meV, which is too few to say how often. The cell's size is still untested for atoms. The other functionals are at the main one's lattice constant, so part of their spread is strain. In graphene and h-BN, RPBE gains about 0.8 eV for each Å by which the sheet's bonds lengthen in all, which can be most of a low barrier, and rev-vdW-DF2 a third of that. ", "definitions": "A minimum counts if the guest has pulled none of the sheet's atoms from its place and lies within 3.3 Å of the defect's axis, or else only where no other was found. A landing is the lowest such one that an atom dropped from that side relaxed into, which can lie within the sheet, or any lower one on the paths at over 2.2 Å from the middle on that side, if the way from there has the same top. A barrier is the path's top over that landing, so it leaves out the energy to get away again afterwards. The binding energy is the free atom's and the empty sheet's, less that of the deepest minimum that counts, which needn't lie on the path. A height is over the sheet's middle plane, as that lies about the atom.", "empty_sheet": {"cell": "W27Se52", "lattice_constant_A": 3.304, "faces_are_alike": true, "widest_straight_channel_radius_to_the_nuclei_A": 1.79, "cell_moment_muB": 0, "gap_between_the_cells_levels_at_Γ_eV": {"r²SCAN+rVV10": 1.29, "HSE06+D3(BJ)": 1.69}, "about": "It was relaxed from the lowest form that an earlier search, in our DFT code, had found from starts near the plain cut. One whose atoms have hopped to other sites could be lower.", "largest_move_as_the_opening_relaxed_A": 0.29}, "free_atom_moment_muB": {"r²SCAN+rVV10": 1.0, "HSE06+D3(BJ)": 1.0, "rev-vdW-DF2": 1.0, "RPBE+D3(0)": 1.0}, "outcome": "In r²SCAN+rVV10 the top lies 1.9 eV under the free atom, so the barrier and any rate are only those of moving between two bound sites, and not of getting free. In r²SCAN+rVV10 the opening holds the atom 2.5 eV more tightly than the perfect sheet's face does, so getting away costs more than passing.", "energies": {"barrier_from_above_eV": {"r²SCAN+rVV10": 2.14, "HSE06+D3(BJ)": 2.05, "rev-vdW-DF2": 2.14, "RPBE+D3(0)": 2.19}, "binding_energy_eV": {"r²SCAN+rVV10": 4.06, "HSE06+D3(BJ)": 3.81, "rev-vdW-DF2": 4.1, "RPBE+D3(0)": 3.54}, "top_over_the_free_atom_eV": {"r²SCAN+rVV10": -1.93, "HSE06+D3(BJ)": -1.75, "rev-vdW-DF2": -1.96, "RPBE+D3(0)": -1.35}, "deepest_minimum_over_half_a_molecule_of_F₂_eV": {"r²SCAN+rVV10": -3.22, "HSE06+D3(BJ)": -3.05, "rev-vdW-DF2": -2.92, "RPBE+D3(0)": -2.56}, "top_over_half_a_molecule_of_F₂_eV": {"r²SCAN+rVV10": -1.08, "HSE06+D3(BJ)": -0.99, "rev-vdW-DF2": -0.78, "RPBE+D3(0)": -0.37}, "deepest_minimum_over_an_adatom_on_the_perfect_sheet_eV": {"r²SCAN+rVV10": -2.54, "HSE06+D3(BJ)": -2.55, "rev-vdW-DF2": -2.16, "RPBE+D3(0)": -1.87}, "top_over_an_adatom_on_the_perfect_sheet_eV": {"r²SCAN+rVV10": -0.4, "HSE06+D3(BJ)": -0.5, "rev-vdW-DF2": -0.02, "RPBE+D3(0)": 0.32}}, "agreement": {"barrier_from_above": "The 4 functionals span 0.14 eV (7% of r²SCAN+rVV10's value), and agree on the sign.", "binding_energy": "The 4 functionals span 0.56 eV (14% of r²SCAN+rVV10's value), and agree on the sign.", "top_over_the_free_atom": "The 4 functionals span 0.61 eV (32% of r²SCAN+rVV10's value), and agree on the sign."}, "the_guest's_vibrations_per_cm": {"about": "Harmonic, and negative where imaginary. The sheet is held still, so the top's lowest, which is taken as the one along the path, can be real. Those under about 100, or 200 for H, are within the noise.", "at_the_landing_from_above": [279, 313, 381], "at_the_top": [-151, 244, 524]}, "what_zero_point_energy_would_add_to_the_barrier_eV": -0.01, "rates": {"about": "Passages a second of an atom at the upper landing, by harmonic transition-state theory with no tunnelling: the prefactor times exp(−barrier/kT). The prefactor has only the guest's own vibrations and zero-point energy, with the sheet held still and soft or imaginary modes taken as at least 50 cm⁻¹, so it's rough, by a factor of ten or more. It leaves out getting away on the far side, and the atom's leaving, pairing or etching the sheet by easier ways.", "at_25_C": {"log10_of_the_prefactor_per_s": 12.9, "log10_of_the_rate_per_s": {"r²SCAN+rVV10": -23.3, "HSE06+D3(BJ)": -21.8, "rev-vdW-DF2": -23.3, "RPBE+D3(0)": -24.1}, "spread_in_decades": 2.4}, "at_400_C": {"log10_of_the_prefactor_per_s": 12.9, "log10_of_the_rate_per_s": {"r²SCAN+rVV10": -3.1, "HSE06+D3(BJ)": -2.5, "rev-vdW-DF2": -3.1, "RPBE+D3(0)": -3.5}, "spread_in_decades": 1.0}}, "landing_from_above": {"height_A": 1.37, "nearest_neighbours_A": {"W": [2.19, 2.19, 2.19]}, "moment_in_the_guest's_paw_sphere_muB": 0.0, "guest_bader_charge_e": -0.71, "largest_move_of_a_sheet_atom_A": 0.17, "cell_moment_muB": {"r²SCAN+rVV10": 1.0, "HSE06+D3(BJ)": 1.0, "rev-vdW-DF2": 1.0, "RPBE+D3(0)": 1.0}, "gap_between_the_cells_levels_at_Γ_eV": {"r²SCAN+rVV10": 0.52, "HSE06+D3(BJ)": 0.96}}, "top_of_the_path": {"height_A": 0.32, "nearest_neighbours_A": {"W": [2.01, 2.2, 2.21]}, "moment_in_the_guest's_paw_sphere_muB": 0.01, "guest_bader_charge_e": -0.76, "largest_move_of_a_sheet_atom_A": 0.79, "sheet_bonds_opened": ["W–W from 2.80 to 3.96 Å", "W–W from 2.80 to 3.96 Å"], "cell_moment_muB": {"r²SCAN+rVV10": 1.0, "HSE06+D3(BJ)": 1.0, "rev-vdW-DF2": 1.0, "RPBE+D3(0)": 1.0}, "gap_between_the_cells_levels_at_Γ_eV": {"r²SCAN+rVV10": 0.28, "HSE06+D3(BJ)": 0.64}, "energy_of_deforming_the_sheet_alone_eV": 3.3}, "path": {"about": "From above to below, in r²SCAN+rVV10 on the quicker settings and the coarser mesh. Energies count from the landing from above, and the images' include the smearing's entropy. Images are only roughly relaxed, on springs, and can lie a few per cent over a saddle. Of two humps in a hop that mirror each other only one was climbed.", "steps": [{"minimum_eV": 0.0, "height_A": 1.37, "nearest_neighbours_A": {"W": [2.19, 2.19, 2.19]}}, {"hop": "climbed", "top_eV": 1.99, "images_height_A": [1.37, 1.16, 0.87, 0.32, 0.03, -0.32, -0.82, -1.12, -1.37], "images_eV": [0.0, 0.3, 1.3, 1.99, 1.97, 1.99, 1.46, 0.44, 0.0], "images_cell_moment_muB": [1.0, 1.0, 1.0, 1.0, 1.0, 1.0, 1.0, 1.0, 1.0]}, {"minimum_eV": 0.0, "height_A": -1.37, "nearest_neighbours_A": {"W": [2.19, 2.19, 2.19]}}], "crosses_this_far_from_the_axis_A": 0.4}, "structures": {"about": "Cartesian positions in Å, from r²SCAN+rVV10, of the guest and then of 24 of the sheet's atoms about its way.", "cell": [[14.869, 8.585, 0.0], [-14.869, 8.585, 0.0], [0.0, 0.0, 17.0]], "empty": ["W 3.25 -1.88 0.00", "W 1.40 0.81 0.00", "Se 3.16 0.02 1.65", "Se 3.16 0.02 -1.65", "W 4.90 0.95 0.00", "W -1.40 0.81 0.00", "W -3.28 3.76 0.00", "Se -1.60 2.73 1.65", "Se -1.60 2.73 -1.65", "W 0.00 3.75 0.00", "Se 1.60 2.73 1.65", "Se 1.60 2.73 -1.65", "W 3.28 3.76 0.00", "W -1.62 -4.72 0.00", "W -3.25 -1.88 0.00", "Se -1.56 -2.75 1.65", "Se -1.56 -2.75 -1.65", "W 1.62 -4.72 0.00", "W 0.00 -1.62 0.00", "Se 1.56 -2.75 1.65", "Se 1.56 -2.75 -1.65", "W -4.90 0.95 0.00", "Se -3.16 0.02 1.65", "Se -3.16 0.02 -1.65"], "landing_from_above": ["F 0.00 -0.03 1.38", "W 3.24 -1.89 0.01", "W 1.42 0.92 0.01", "Se 3.19 0.03 1.65", "Se 3.15 0.03 -1.63", "W 4.91 0.95 0.00", "W -1.42 0.91 0.00", "W -3.27 3.78 0.00", "Se -1.62 2.78 1.67", "Se -1.59 2.77 -1.66", "W 0.00 3.78 0.01", "Se 1.62 2.79 1.68", "Se 1.59 2.77 -1.66", "W 3.28 3.78 0.00", "W -1.63 -4.74 0.02", "W -3.24 -1.89 0.01", "Se -1.61 -2.82 1.69", "Se -1.57 -2.78 -1.64", "W 1.63 -4.74 0.02", "W -0.01 -1.78 0.05", "Se 1.61 -2.82 1.69", "Se 1.56 -2.78 -1.64", "W -4.91 0.95 0.00", "Se -3.19 0.02 1.64", "Se -3.15 0.02 -1.63"], "top_of_the_path": ["F 0.00 -0.43 0.33", "W 3.18 -2.02 0.00", "W 1.28 1.34 0.04", "Se 2.98 0.01 1.59", "Se 2.94 0.01 -1.56", "W 4.80 0.93 0.00", "W -1.28 1.34 0.04", "W -3.27 3.85 0.01", "Se -1.59 3.01 1.76", "Se -1.59 2.99 -1.71", "W 0.00 3.98 0.02", "Se 1.59 3.01 1.76", "Se 1.59 2.99 -1.71", "W 3.27 3.85 0.01", "W -1.66 -4.82 -0.01", "W -3.18 -2.02 0.00", "Se -1.65 -2.97 1.73", "Se -1.67 -2.97 -1.79", "W 1.66 -4.82 -0.01", "W 0.00 -2.40 -0.05", "Se 1.65 -2.97 1.73", "Se 1.67 -2.97 -1.79", "W -4.80 0.93 0.00", "Se -2.98 0.01 1.59", "Se -2.94 0.01 -1.56"]}, "run_times": ["r²SCAN+rVV10 relaxations of the perfect sheet's unit in VASP, at eight lattice constants (3 atoms): 619 s on 32 vCPUs (AMD EPYC).", "r²SCAN+rVV10 relaxation in VASP, with any trials of other spin states, 6 runs (79 to 80 atoms): 591 to 6,173 s each on 32 vCPUs (AMD EPYC, Intel Xeon).", "a search for resting places and paths, by the learned potential PET-MAD-S 1.6 (80 atoms): 552 s on 8 vCPUs (Intel Xeon).", "r²SCAN+rVV10 relaxation of one image across its path, in VASP, 7 runs (80 atoms): 2,935 to 9,224 s each on 16 vCPUs (AMD EPYC).", "r²SCAN+rVV10 search for a saddle in VASP, with the guest's vibrations and any trials of other spin states there, 2 runs (80 atoms): 5,350 to 6,512 s each on 32 vCPUs (Intel Xeon).", "single points in VASP, with any trials of other spin states, by r²SCAN+rVV10, rev-vdW-DF2, RPBE+D3(0), 4 runs (1 to 80 atoms): 982 to 19,741 s each on 16 vCPUs (AMD EPYC).", "single points in VASP, with any trials of other spin states, by r²SCAN+rVV10, HSE06+D3(BJ), 3 runs (79 to 80 atoms): 3,016 to 15,431 s each on 32 vCPUs (AMD EPYC, Intel Xeon).", "single points in VASP, with any trials of other spin states, by r²SCAN+rVV10 (79 atoms): 13,802 s on 16 vCPUs (Intel Xeon).", "the guest's vibrations by finite differences, in r²SCAN+rVV10, in VASP (80 atoms): 4,978 s on 16 vCPUs (AMD EPYC).", "single points of the free guest in VASP, with no result as it ran out of memory: 480 s on 8 vCPUs (AMD EPYC).", "single points in VASP, with any trials of other spin states, by r²SCAN+rVV10, HSE06+D3(BJ), 2 runs (1 to 2 atoms): 289 to 419 s each on 8 vCPUs (AMD EPYC, Intel Xeon).", "single points in VASP, with any trials of other spin states, by r²SCAN+rVV10 (1 atoms): 207 s on 8 vCPUs (AMD EPYC).", "r²SCAN+rVV10 relaxation in VASP, with any trials of other spin states (2 atoms): 161 s on 8 vCPUs (Intel Xeon).", "single points in VASP, with any trials of other spin states, by r²SCAN+rVV10, rev-vdW-DF2, RPBE+D3(0) (2 atoms): 343 s on 8 vCPUs (Intel Xeon)."]}